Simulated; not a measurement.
{"formula": "La6NiPt2", "space_group": "P2_1/c", "property": "Bader charges", "method": {"name": "r²SCAN, with Bader's analysis of the density", "program": "our DFT code", "known_error": "In our tests on over 100 crystals, our DFT code's and VASP's mean charges of an element differed by 0.01 e in the median, and by about 0.3 e at most, in perchlorates, where our DFT code's match a calculation with all the electrons."}, "notes": ["Sites are numbered by element in the order of the structure's list, and are given only where an element's atoms differ by 0.05 e or more.", "A Bader charge is not an oxidation state: in a salt it's usually smaller, and in an alloy it also counts how the atoms share the space.", "Our own script averages the atoms' charges, and gives any maximum of the density on a bond between two like atoms of a non-metal or metalloid to those atoms.", "Electrons between the atoms, as in an electride, count as an atom's unless the density has a maximum there.", "The values leave out spin–orbit coupling."], "caution": "The crystal's structure or ground state is in some doubt; see the notes after the results.", "values": {"mean_charges_e": {"La": 0.95, "Ni": -1.49, "Pt": -2.1}, "charges_of_unlike_sites_e": {"La1": 0.94, "La2": 0.88, "La3": 1.02}, "mean_basin_volumes_Å3": {"La": 29.8, "Ni": 24.7, "Pt": 35.8}}, "structure": {"cell": {"a": 6.938, "b": 7.466, "c": 12.269, "beta": 119.97}, "sites": [["La", "4e", 0.0979, 0.0435, 0.254], ["La", "4e", 0.2548, 0.6722, 0.0777], ["La", "4e", 0.3797, 0.1772, 0.0656], ["Ni", "2a", 0, 0, 0], ["Pt", "4e", 0.3279, 0.1161, 0.7755]], "relaxed_in": "r²SCAN", "starting_structure": "a calculated one from the Alexandria database"}, "ground_state": {"method": "r²SCAN", "program": "our DFT code", "energy_above_hull_meV_per_atom": 39, "magnetic_order": "ferromagnetic", "kind_of_order_is_decided_in_this_method": false}, "notes_on_the_results": {"notes": ["The remaining notes are on the crystal's structure and ground state.", "The magnetic order is undecided, since the lowest states are too close to rank with confidence. DFT often gives a metal weak moments that the real one lacks, so this one's may not be real."]}, "run_times": {"this_property": ["Our DFT code, r²SCAN single point with Bader charges (18 atoms, 168 k-points, spin-polarised): 5.7 min on 16 vCPUs (Intel Xeon)."]}}